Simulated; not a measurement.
{"formula": "Rh2GeAs", "space_group": "Pmn2_1", "property": "orbital make-up of the electronic states", "method": {"name": "r²SCAN, with Löwdin's projections of the states", "program": "our DFT code", "known_error": "In our tests on 61 crystals, our DFT code and VASP agreed within 0.05 eV on a centre and 1 point on a share nine times in ten, but another choice of orbitals often changes a share by 10 to 60% of itself, and typically moves a centre by 0.1 eV, or by 0.3 for an early metal's d and 0.7 for a metal's p."}, "notes": ["Our DFT code projects the states on free atoms' orbitals, made orthogonal by Löwdin's method, and our own script averages over energy, so counts and shares are approximate.", "A shell's centre is the mean energy of the middle 80% of its filled states, over all its element's atoms, and its marks are the means around their 10% and 90% points. Its count includes its share of the bonds, so a formally empty shell has one too.", "Energies are from the Fermi level, and states are counted down to −12 eV, or −17 for Ge 4s, Ge 4p, As 4s and As 4p. A shell may have gaps between its marks, so its centre is a mean and needn't be a level. Weight in a distant band can pull a mark far out, and the centre too.", "Densities of states are of both spins, and are converged to about 5%, except beside narrow peaks and in dips. Those at the Fermi level are averaged over about 0.1 eV, so beside a steep edge they take in its tail.", "The rest of the states lies in shells that aren't named, such as most elements' outer s, or in no orbital, as between the atoms. Most metals' empty p shells aren't projected on, so their neighbours' counts and shares take in part of that weight."], "values": {"filled_shells": {"Rh 4d": {"electrons_per_atom": 8.3, "centre_eV": -3.06, "lower_mark_eV": -5.5, "upper_mark_eV": -1.2}, "Ge 4s": {"electrons_per_atom": 1.4, "centre_eV": -9.25, "lower_mark_eV": -10.6, "upper_mark_eV": -4.4}, "Ge 4p": {"electrons_per_atom": 2.6, "centre_eV": -3.96, "lower_mark_eV": -7.4, "upper_mark_eV": -1.2}, "As 4s": {"electrons_per_atom": 1.6, "centre_eV": -12.13, "lower_mark_eV": -13.3, "upper_mark_eV": -6.4}, "As 4p": {"electrons_per_atom": 3.3, "centre_eV": -4.68, "lower_mark_eV": -7.1, "upper_mark_eV": -1.4}}, "states_at_the_fermi_level_per_eV_per_atom": 0.16, "mean_states_per_eV_per_atom_in_ranges_from_the_fermi_level": {"−1.5 to 0 eV": 0.56, "−0.3 to 0 eV": 0.17, "0 to 0.3 eV": 0.17, "0 to 1.5 eV": 0.37}, "shares_at_the_fermi_level_percent": {"Rh 4d": 54, "As 4p": 20, "Ge 4p": 15, "As 4s": 4, "Ge 4s": 3, "the rest": 5}, "states_at_the_fermi_level_per_eV_per_atom_of_its_element": {"Rh 4d": 0.17, "Ge 4s": 0.018, "Ge 4p": 0.092, "As 4s": 0.023, "As 4p": 0.13}}, "structure": {"cell": {"a": 3.575, "b": 5.554, "c": 6.177}, "sites": [["Rh", "2a", 0, 0.2484, 0], ["Rh", "2a", 0, 0.7533, 0.0989], ["Ge", "2a", 0, 0.5531, 0.7139], ["As", "2a", 0, 0.0645, 0.3772]], "relaxed_in": "r²SCAN", "starting_structure": "a calculated one from the Open Quantum Materials Database"}, "ground_state": {"method": "r²SCAN", "program": "our DFT code", "energy_above_hull_meV_per_atom": 0, "magnetic_order": "none"}, "notes_on_the_results": {"notes": ["Within 1.5 eV of the Fermi level the density of states, per eV and atom and averaged over about 0.1 eV, is highest (1.19) at the lower end of that range. Within 1.5 eV of the Fermi level it is lowest (0.16) at the Fermi level."]}, "run_times": {"this_property": ["Our DFT code, r²SCAN single point with density of states (8 atoms, 420 k-points, 2,376-point k-mesh for the density of states): 38 s on 16 vCPUs (AMD EPYC)."]}}